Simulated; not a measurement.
{"material": "Pm-3m LaSn₃(100) on P-62m TaN(10-11)", "family": "joints between two conductors", "design": {"substrate": "TaN", "film": "LaSn3", "fit": 1}, "method": "One abrupt interface between two stoichiometric slabs in vacuum, at 0 K, with the film strained to the substrate. Indices are on the axes of each space group's standard setting. Each crystal was relaxed beforehand in r²SCAN+rVV10 in VASP. The learned potential PET-MAD ranked its faces and endings, and with D3 chose the arrangement, and but for magnetic metals and some other magnets set the film's thinning and inner displacements and each slab's far face, which DFT holds as they are. r²SCAN+rVV10 in our DFT code (PAW, 480 eV, dipole correction) relaxed up to 6 Å on each side of the interface, and the same atoms of each slab alone, for up to three pairs of endings. The values are those of the pair with the highest work of separation less the cost of its two cuts, which is the potential's less what the bare slabs gain in DFT.", "check_against_measurements": {"summary": "The works were compared with published values for 30 pairs. The 6 pairs of solid elements, whose values rest on estimated surface energies, were 0.27 J/m² off (root mean square), but the 24 of a metal on a carbide, nitride or boride, mostly measured as liquid drops and then raised by 28% (the median by which the solid metals' calculated surface energies exceed their liquids' measured surface tensions), were 1.3 J/m² too high on average, and their differences hardly beat predicting none (1.15 against 1.26 J/m²). The work functions of 41 faces, nearly all of elements, were 0.31 eV off, and 0.11 eV too low on average. Works between other compounds, and the distance, are unchecked. About a fifth of the library was added after this comparison: most of its magnets, ordered alloys and semimetals, every crystal of over 24 atoms, and those with Pr, Nd or a noble gas.", "properties": {"work of separation": {"bar": "missed, with an error in a change of 1.18 J/m², against a bar of 0.45 and 1.44 for predicting no change", "least_change_taken_as_resolved": "1.45 J/m²"}, "contact potential": {"bar": "missed, with an error in a change of 0.41 eV, against a bar of 0.30 and 0.82 for predicting no change", "least_change_taken_as_resolved": "0.45 eV"}}}, "warnings": ["Nothing tests how far the two crystals would react in time, or whether this interface could be grown. Other faces, endings or oxygen contents can give very different values."], "substrate": {"formula": "TaN", "space_group": "P-62m", "lattice_lengths_A": [5.193, 5.193, 2.905], "face": "(10-11)", "cells_in_the_ending": 1, "outer_planes_before_relaxing": "N, Ta at 0.6 Å, TaN at 1.0 Å, Ta at 1.4 Å", "on_the_relaxed_bare_face": "each element's outermost atom lies at a depth of 0.0 Å for N and 0.6 Å for Ta", "bare_work_function_eV": 4.09}, "film": {"formula": "LaSn3", "space_group": "Pm-3m", "lattice_lengths_A": [4.781, 4.781, 4.781], "face": "(100)", "cells_in_the_ending": 1, "outer_planes_before_relaxing": "LaSn, Sn₂ at 2.4 Å", "on_the_relaxed_bare_face": "each element's outermost atom lies at a depth of 0.0 Å for Sn and 0.2 Å for La", "note": "The lattice lengths are the unstrained crystal's, and the bare levels the strained film's.", "bare_work_function_eV": 3.43}, "fit": "5 cells of LaSn₃(100) on 4 of TaN(10-11), with [02-1] along [1-210], in 111.2 Å² and 180 atoms; the film is strained by +0.1% and −2.9% in the plane and +1.7% along its normal", "values": {"work_of_separation_J_per_m2": 2.13, "shortest_distance_across_A": 2.36, "contact_potential_eV": -0.66}, "standard_errors": {}, "definitions": {"work_of_separation_J_per_m2": "The energy to part the interface into two relaxed slabs, with the film still strained.", "shortest_distance_across_A": "The shortest distance between an atom of the substrate and one of the film.", "contact_potential_eV": "The film's work function less the substrate's, on the bare faces that join."}, "search": ["the learned potential PET-MAD, with D3's dispersion, relaxed 32 placings of 2 pairs of endings, and has a work of separation of 2.16 J/m² for this one", "TaN ends, before relaxing and in one cell of its face, in N, Ta at 0.6 Å, TaN at 1.0 Å, Ta at 1.4 Å", "LaSn₃ ends, before relaxing and in one cell of its face, in LaSn, Sn₂ at 2.4 Å"], "other_endings": ["in the same DFT with LaSn₃ ending in Sn₂, LaSn at 2.4 Å, which ranks 0.30 J/m² behind: contact potential +0.44 eV and work of separation 1.86 J/m², with a bare work function of 4.53 eV for LaSn₃ and Sn–N nearest across (its joined cell's furthest atom, of Sn, moved 0.91 Å)"], "bonding": "shortest distance across 2.36 Å (La–N, the film's atom first); contacts within 1.17 times their covalent radii and 0.7 Å of both atoms' shortest: La–N 6.3 per nm² at 2.36–3.04 Å, Sn–Ta 9.9 per nm² at 2.77–3.43 Å, La–Ta 1.8 per nm² at 3.16–3.19 Å", "structure": {"cell_A": [[-10.385, 0.0, 0.0], [0.0, -10.707, 0.0], [0.0, 0.0, 40.32]], "symbols": "N Ta Ta N Ta N N Ta Ta N Ta N N Ta Ta N Ta N N Ta Ta N Ta N N Ta Ta N Ta N N Ta Ta N Ta N N Ta Ta N Ta N N Ta Ta N Ta N N Ta Ta N Ta N N Ta Ta N Ta N N Ta Ta N Ta N N Ta Ta N Ta N N Ta Ta N Ta N N Ta Ta N Ta N N Ta Ta N Ta N N Ta Ta N Ta N N Ta Ta N Ta N N Ta Ta N Ta N N Ta Ta N Ta N N Ta Ta N Ta N Sn Sn La Sn Sn Sn La Sn Sn Sn La Sn Sn Sn La Sn Sn Sn La Sn Sn Sn La Sn Sn Sn La Sn Sn Sn La Sn Sn Sn La Sn Sn Sn La Sn Sn Sn La Sn Sn Sn La Sn Sn Sn La Sn Sn Sn La Sn Sn Sn La Sn", "substrate_atoms": 120, "positions_from_the_learned_potential_A": [[-1.62, -0.64, 7.2], [-2.56, -2.28, 7.8], [-5.2, -4.51, 8.08], [-7.19, -4.34, 7.99], [-5.17, -0.99, 8.46], [-4.2, -2.96, 9.0], [-1.59, -2.11, 9.57], [-2.6, -3.94, 10.1], [-2.61, -0.6, 10.5], [-4.63, -0.63, 10.5], [-5.19, -2.67, 10.9], [-4.18, -4.5, 11.46], [-6.78, -3.67, 12.0], [-5.19, -0.15, 12.55], [-2.6, -2.2, 12.95], [-4.64, -2.2, 12.95], [-5.19, -4.24, 13.35], [-1.58, -0.73, 13.89], [-6.78, -5.24, 14.43], [-5.2, -1.73, 14.97], [-2.6, -3.77, 15.41], [-4.62, -3.78, 15.37], [-2.61, -0.46, 15.78], [-1.57, -2.28, 16.33], [-4.25, -1.43, 16.82], [-5.2, -3.37, 17.41], [-7.83, -5.35, 17.88], [-2.12, -0.03, 17.8], [-2.69, -2.08, 18.11], [-6.78, -3.84, 18.64], [-9.41, -6.0, 7.2], [-10.35, -7.64, 7.8], [-2.6, -9.87, 8.08], [-4.59, -9.69, 7.99], [-2.57, -6.35, 8.46], [-1.61, -8.31, 9.0], [-9.37, -7.46, 9.57], [-0.0, -9.29, 10.1], [-0.01, -5.96, 10.5], [-2.04, -5.98, 10.5], [-2.59, -8.03, 10.9], [-1.58, -9.85, 11.46], [-4.18, -9.02, 12.0], [-2.6, -5.51, 12.55], [-0.0, -7.55, 12.95], [-2.04, -7.55, 12.95], [-2.6, -9.6, 13.35], [-9.39, -6.08, 13.91], [-4.19, -10.59, 14.43], [-2.59, -7.08, 15.01], [-0.02, -9.14, 15.41], [-2.04, -9.12, 15.39], [-0.01, -5.82, 15.85], [-9.36, -7.66, 16.32], [-1.64, -6.79, 16.95], [-2.63, -8.73, 17.45], [-5.17, -10.61, 17.89], [-9.86, -5.4, 17.93], [-0.03, -7.54, 18.16], [-4.22, -9.02, 18.73], [-6.82, -0.64, 7.2], [-7.75, -2.28, 7.8], [-0.0, -4.51, 8.08], [-2.0, -4.34, 7.99], [-10.36, -0.99, 8.46], [-9.4, -2.96, 9.0], [-6.78, -2.11, 9.57], [-7.79, -3.94, 10.1], [-7.8, -0.6, 10.5], [-9.83, -0.63, 10.5], [-10.38, -2.67, 10.9], [-9.37, -4.5, 11.46], [-1.58, -3.67, 12.0], [-0.0, -0.15, 12.55], [-7.79, -2.2, 12.95], [-9.83, -2.2, 12.95], [-0.0, -4.25, 13.37], [-6.79, -0.72, 13.9], [-1.59, -5.25, 14.46], [-10.38, -1.73, 15.01], [-7.81, -3.78, 15.39], [-9.83, -3.78, 15.44], [-7.79, -0.47, 15.81], [-6.78, -2.3, 16.3], [-9.39, -1.46, 16.92], [-0.04, -3.34, 17.53], [-2.62, -5.25, 17.94], [-7.19, -0.02, 17.88], [-7.77, -2.1, 18.18], [-1.67, -3.72, 18.86], [-4.22, -6.0, 7.2], [-5.15, -7.64, 7.8], [-7.79, -9.87, 8.08], [-9.79, -9.69, 7.99], [-7.77, -6.35, 8.46], [-6.8, -8.31, 9.0], [-4.18, -7.46, 9.57], [-5.2, -9.29, 10.1], [-5.2, -5.96, 10.5], [-7.23, -5.98, 10.5], [-7.79, -8.03, 10.9], [-6.77, -9.85, 11.46], [-9.37, -9.02, 12.0], [-7.79, -5.51, 12.55], [-5.19, -7.55, 12.95], [-7.23, -7.55, 12.95], [-7.79, -9.6, 13.36], [-4.17, -6.08, 13.89], [-9.37, -10.61, 14.45], [-7.8, -7.08, 14.98], [-5.2, -9.11, 15.39], [-7.22, -9.13, 15.39], [-5.19, -5.82, 15.77], [-4.19, -7.64, 16.32], [-6.8, -6.79, 16.83], [-7.81, -8.72, 17.43], [-0.12, -0.02, 17.87], [-4.61, -5.36, 17.79], [-5.25, -7.34, 18.16], [-9.43, -9.28, 18.7], [-7.23, -2.06, 33.12], [-4.12, -3.14, 33.12], [-6.2, -4.21, 30.39], [-5.16, -1.0, 30.99], [-7.24, -2.07, 28.1], [-4.12, -3.14, 28.1], [-6.2, -4.21, 25.67], [-5.16, -1.0, 25.67], [-7.28, -1.96, 23.21], [-4.15, -3.13, 23.3], [-6.27, -4.13, 20.93], [-4.84, -1.35, 20.25], [-9.31, -8.48, 33.12], [-6.2, -9.57, 33.12], [-8.28, -10.63, 30.39], [-7.23, -7.42, 30.99], [-9.32, -8.5, 28.1], [-6.2, -9.57, 28.1], [-8.28, -10.64, 25.67], [-7.24, -7.43, 25.67], [-9.28, -8.33, 23.01], [-6.28, -9.64, 23.33], [-7.96, -10.3, 20.48], [-7.33, -7.12, 20.18], [-3.08, -10.62, 33.12], [-10.35, -1.0, 33.12], [-2.05, -2.07, 30.39], [-1.0, -9.56, 30.99], [-3.08, -10.64, 28.1], [-10.35, -1.0, 28.1], [-2.05, -2.07, 25.67], [-1.01, -9.57, 25.67], [-3.15, -0.02, 23.38], [-10.18, -0.81, 23.2], [-1.88, -2.09, 21.15], [-0.89, -8.89, 20.6], [-5.16, -6.34, 33.12], [-2.04, -7.42, 33.12], [-4.12, -8.49, 30.39], [-3.08, -5.28, 30.99], [-5.16, -6.35, 28.1], [-2.05, -7.43, 28.1], [-4.12, -8.5, 25.67], [-3.08, -5.28, 25.67], [-5.26, -6.4, 23.3], [-1.97, -7.37, 23.17], [-4.19, -8.75, 21.08], [-3.27, -5.5, 21.03], [-1.0, -4.2, 33.12], [-8.27, -5.28, 33.12], [-10.35, -6.35, 30.39], [-9.31, -3.14, 30.99], [-1.01, -4.21, 28.1], [-8.28, -5.28, 28.1], [-10.35, -6.35, 25.67], [-9.32, -3.14, 25.67], [-1.01, -4.24, 23.39], [-8.34, -5.24, 23.23], [-0.0, -5.49, 20.53], [-9.22, -2.51, 20.48]], "relaxed_positions_A": [[-1.62, -0.64, 7.2], [-2.56, -2.28, 7.8], [-5.2, -4.51, 8.08], [-7.19, -4.34, 7.99], [-5.17, -0.99, 8.46], [-4.2, -2.96, 9.0], [-1.59, -2.11, 9.57], [-2.6, -3.94, 10.1], [-2.61, -0.6, 10.5], [-4.63, -0.63, 10.5], [-5.19, -2.67, 10.9], [-4.18, -4.5, 11.46], [-6.78, -3.67, 12.0], [-5.19, -0.15, 12.55], [-2.6, -2.2, 12.95], [-4.64, -2.2, 12.95], [-5.2, -4.25, 13.35], [-1.57, -0.72, 13.9], [-6.78, -5.25, 14.43], [-5.2, -1.73, 14.98], [-2.59, -3.77, 15.4], [-4.62, -3.78, 15.37], [-2.6, -0.47, 15.78], [-1.57, -2.29, 16.34], [-4.21, -1.44, 16.82], [-5.19, -3.36, 17.41], [-7.82, -5.33, 17.85], [-2.1, -0.02, 17.78], [-2.66, -2.06, 18.15], [-6.75, -3.83, 18.65], [-9.41, -6.0, 7.2], [-10.35, -7.64, 7.8], [-2.6, -9.87, 8.08], [-4.59, -9.69, 7.99], [-2.57, -6.35, 8.46], [-1.61, -8.31, 9.0], [-9.37, -7.46, 9.57], [-0.0, -9.29, 10.1], [-0.01, -5.96, 10.5], [-2.04, -5.98, 10.5], [-2.59, -8.03, 10.9], [-1.58, -9.85, 11.46], [-4.18, -9.02, 12.0], [-2.6, -5.51, 12.55], [0.0, -7.55, 12.95], [-2.04, -7.55, 12.95], [-2.6, -9.6, 13.36], [-9.37, -6.08, 13.92], [-4.18, -10.6, 14.42], [-2.59, -7.08, 15.01], [-0.0, -9.14, 15.38], [-2.04, -9.13, 15.38], [-0.01, -5.83, 15.86], [-9.36, -7.66, 16.33], [-1.61, -6.81, 16.93], [-2.6, -8.72, 17.44], [-5.17, -10.61, 17.82], [-9.85, -5.39, 17.92], [-0.0, -7.55, 18.18], [-4.21, -9.03, 18.69], [-6.82, -0.64, 7.2], [-7.75, -2.28, 7.8], [-0.0, -4.51, 8.08], [-2.0, -4.34, 7.99], [-10.36, -0.99, 8.46], [-9.4, -2.96, 9.0], [-6.78, -2.11, 9.57], [-7.79, -3.94, 10.1], [-7.8, -0.6, 10.5], [-9.83, -0.63, 10.5], [-10.38, -2.67, 10.9], [-9.37, -4.5, 11.46], [-1.58, -3.67, 12.0], [0.0, -0.15, 12.55], [-7.79, -2.2, 12.95], [-9.83, -2.2, 12.95], [-0.01, -4.25, 13.37], [-6.77, -0.72, 13.9], [-1.58, -5.26, 14.45], [-10.38, -1.74, 15.01], [-7.8, -3.77, 15.39], [-9.84, -3.78, 15.42], [-7.78, -0.47, 15.82], [-6.76, -2.3, 16.31], [-9.38, -1.48, 16.9], [-0.02, -3.35, 17.51], [-2.6, -5.25, 17.88], [-7.19, -0.01, 17.87], [-7.74, -2.1, 18.19], [-1.65, -3.72, 18.81], [-4.22, -6.0, 7.2], [-5.15, -7.64, 7.8], [-7.79, -9.87, 8.08], [-9.79, -9.69, 7.99], [-7.77, -6.35, 8.46], [-6.8, -8.31, 9.0], [-4.18, -7.46, 9.57], [-5.2, -9.29, 10.1], [-5.2, -5.96, 10.5], [-7.23, -5.98, 10.5], [-7.79, -8.03, 10.9], [-6.77, -9.85, 11.46], [-9.37, -9.02, 12.0], [-7.79, -5.51, 12.55], [-5.19, -7.55, 12.95], [-7.23, -7.55, 12.95], [-7.8, -9.6, 13.36], [-4.17, -6.08, 13.9], [-9.37, -10.62, 14.44], [-7.8, -7.08, 14.99], [-5.19, -9.11, 15.38], [-7.23, -9.13, 15.38], [-5.18, -5.82, 15.78], [-4.16, -7.63, 16.32], [-6.79, -6.79, 16.83], [-7.79, -8.72, 17.42], [-0.08, -0.01, 17.84], [-4.6, -5.35, 17.77], [-5.21, -7.34, 18.16], [-9.37, -9.28, 18.67], [-7.24, -2.09, 33.28], [-4.12, -3.17, 33.29], [-6.2, -4.24, 30.55], [-5.16, -1.03, 31.15], [-7.24, -2.1, 28.27], [-4.13, -3.17, 28.27], [-6.2, -4.24, 25.84], [-5.16, -1.03, 25.84], [-7.33, -2.03, 23.35], [-4.2, -3.15, 23.45], [-6.3, -4.15, 20.96], [-4.88, -1.42, 20.13], [-9.31, -8.51, 33.28], [-6.2, -9.6, 33.29], [-8.28, -10.66, 30.55], [-7.24, -7.45, 31.15], [-9.32, -8.53, 28.27], [-6.2, -9.6, 28.27], [-8.28, -10.67, 25.84], [-7.24, -7.46, 25.84], [-9.3, -8.45, 23.19], [-6.27, -9.58, 23.41], [-7.98, -10.28, 20.53], [-7.35, -7.1, 20.1], [-3.08, -10.66, 33.28], [-10.35, -1.03, 33.29], [-2.05, -2.1, 30.55], [-1.01, -9.59, 31.15], [-3.09, -10.67, 28.27], [-10.36, -1.03, 28.27], [-2.05, -2.1, 25.84], [-1.01, -9.6, 25.84], [-3.15, -0.04, 23.46], [-10.26, -0.8, 23.33], [-1.93, -2.23, 21.25], [-0.86, -8.95, 20.67], [-5.16, -6.37, 33.28], [-2.04, -7.46, 33.29], [-4.13, -8.52, 30.55], [-3.08, -5.31, 31.15], [-5.16, -6.39, 28.27], [-2.05, -7.46, 28.27], [-4.13, -8.53, 25.84], [-3.09, -5.31, 25.84], [-5.31, -6.47, 23.36], [-1.99, -7.43, 23.23], [-4.15, -8.84, 21.04], [-3.3, -5.55, 21.1], [-1.01, -4.23, 33.28], [-8.28, -5.31, 33.29], [-10.36, -6.38, 30.55], [-9.31, -3.17, 31.15], [-1.01, -4.24, 28.27], [-8.28, -5.31, 28.27], [-10.36, -6.39, 25.84], [-9.32, -3.17, 25.84], [-1.08, -4.33, 23.5], [-8.34, -5.28, 23.36], [0.01, -5.52, 20.61], [-9.29, -2.48, 20.45]], "largest_force_eV_per_A": 0.045}, "run_times": ["structure search with the learned potential PET-MAD and D3 (180 atoms): 271 s on 16 vCPUs (AMD EPYC).", "r²SCAN+rVV10 relaxation of a slab in our DFT code, 5 runs (60 to 180 atoms): 110 to 1,060 s each on 16 vCPUs (Intel Xeon).", "r²SCAN+rVV10 single point of a slab in our DFT code, 2 runs (180 atoms): 312 to 385 s each on 60 vCPUs (AMD EPYC, Intel Xeon).", "r²SCAN+rVV10 single point of a slab in our DFT code, 3 runs (60 to 120 atoms): 68 to 244 s each on 16 vCPUs (Intel Xeon)."]}